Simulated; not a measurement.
{"formula": "Na2IrO3", "space_group": "C2/m", "property": "relaxed structure and ground state", "method": {"name": "SCAN", "program": "VASP 6.6.1", "in_general": "The crystal is relaxed with density functional theory in VASP, a plane-wave PAW code, using SCAN, a meta-GGA functional, with spin. DFT starts from a learned potential's guess (PET-MAD or PET-OMat) where that lies near the starting structure, and from the starting structure too where the guess goes far. A few collinear magnetic orders are tried wherever a moment survives, and the relaxation keeps the starting symmetry unless such an order lowers it. All this is at 0 K, for perfectly ordered crystals, without zero-point energy, spin–orbit coupling, a Hubbard U or long-range dispersion forces. VASP gives the energies, forces and stresses, and our own optimiser moves the atoms and the cell, with the stress corrected for the finite cutoff.", "caveats": ["The ground state's runs didn't search the filling of the open d or f shell, so a state of lower energy, perhaps with a gap, may have been missed."]}, "caution": "Some of these results are doubtful; see the notes after them.", "structure": {"cell": {"a": 5.455, "b": 9.422, "c": 5.518, "beta": 109.66}, "sites": [["Na", "2a", 0, 0, 0], ["Na", "2d", 0, 0.5, 0.5], ["Na", "4g", 0, 0.3409, 0], ["Ir", "4h", 0, 0.1671, 0.5], ["O", "4i", 0.2028, 0, 0.7078], ["O", "8j", 0.2449, 0.1849, 0.2939]], "relaxed_in": "SCAN", "starting_structure": "a calculated one from the Materials Project", "before_relaxation": {"space_group": "C2/m", "cell": {"a": 5.477, "b": 9.47, "c": 5.533, "beta": 109.67}, "sites": [["Na", "2a", 0, 0, 0], ["Na", "2d", 0, 0.5, 0.5], ["Na", "4g", 0, 0.3405, 0], ["Ir", "4h", 0, 0.1669, 0.5], ["O", "4i", 0.204, 0, 0.709], ["O", "8j", 0.2453, 0.1843, 0.2928]]}}, "values": {"volume_Å3_per_atom": 11.13, "density_g_per_cm3": 7.12, "formation_energy_eV_per_atom": -1.409, "band_gap_eV": 0.0, "magnetic_order": "ferromagnetic", "net_spin_moment_μB_per_formula_unit": 1.0, "largest_atomic_spin_moment_μB": 0.45}, "notes_on_the_results": {"notes": ["Relaxed Na₂IrO₃: space group C2/m, 12 atoms in the primitive cell, 11.13 Å³ per atom, 7.12 g/cm³", "Neighbours: Na1 has 6 O (2 at 2.24 and 4 at 2.45 Å) [NaO₆ octahedron, angles 79 to 101°]. Na2 has 6 O at 2.28 Å [NaO₆ octahedron, angles 80 to 100°]. Na3 has 6 O (2 at 2.26, 2 at 2.39 and 2 at 2.48 Å) [NaO₆ octahedron, angles 78 to 102°]. Ir has 6 O (4 at 2.03 and 2 at 2.04 Å) [IrO₆ octahedron, angles 79 to 95°]. O1 has 2 Ir at 2.04 Å and 4 Na (1 at 2.24, 1 at 2.28 and 2 at 2.39 Å). O2 has 2 Ir at 2.03 Å (101° apart) and 4 Na at 2.26 to 2.48 Å. The shortest Na–Na distance is 3.00 Å, Na–Ir 3.14 Å and Ir–Ir 3.14 Å.", "Formation energy: −1.409 eV per atom, from bcc Na (space group Im-3m), fcc Ir (space group Fm-3m) and O₂ molecules.", "Magnetism: undecided, since the lowest states are too close to rank with confidence. One has opposed spins and no net moment, and the results here are for another, which is ferromagnetic, with a net moment of 1.00 μB per formula unit (μ₀M = 0.175 T). The moments within atomic spheres, whose radii are about 0.4 of each atom's shortest bond and so grow with it, are Ir 0.45, O1 0.11, O2 0.12 μB.", "No state is clearly lower than this one, of those found from 14 collinear starts. On the structure relaxed from parallel spins, rougher runs with fewer k-points give the states these energies in meV per Ir, by the share of Ir–Ir pairs that are opposed: none at 3.14 Å, all at 5.50 Å and all at 5.52 Å, −3.5; parallel, 0; 1/3 at 3.14 Å, none at 5.50 Å and none at 5.52 Å, +41; 1/3 at 3.14 Å, all at 5.50 Å and all at 5.52 Å, +42; all at 3.14 Å, none at 5.50 Å and all at 5.52 Å (0.2 μB on Ir), +69. With the full k-points, and relaxed only where that promised a gain, the best other state lies 2.4 meV per Ir lower. That is within these runs' error, and here parallel spins are shown. The list leaves out further states, from +47 up.", "Band gap (SCAN): none, as the valence and conduction bands overlap, by at least 0.06 eV. The density of states at the Fermi level, averaged over about 0.1 eV, is 0.05 per eV per atom. Its spin polarisation is 100%, in favour of the minority spin. It is a half-metal: the majority spin has a gap of 2.52 eV, with the Fermi level 0.31 eV above the gap's lower edge."]}, "run_times": {"this_calculation": ["VASP, SCAN single point, 9 runs (12 atoms, light settings): from 2.0 min (96 k-points) to 12 min (144 k-points, spin-polarised) on 4 vCPUs, summing to 55 min.", "VASP, SCAN single point, 16 runs (spin-polarised): from 4.8 min (24 atoms, 48 k-points, light settings) to 22 min (48 atoms, 36 k-points, light settings) on 16 vCPUs, summing to 2.7 h.", "The learned potential PET-OMat, finite-difference Hessian to precondition DFT's relaxation, 3 runs: from 8 s (12 atoms) to 9 s (24 atoms) on 4 vCPUs (Intel Xeon), summing to 26 s.", "VASP, SCAN relaxation, 2 runs (12 atoms, spin-polarised): 8.7 min (84 k-points, 3 steps) and 15 min (160 k-points, 5 steps) on 16 vCPUs (AMD EPYC).", "VASP, SCAN relaxation (24 atoms, 96 k-points, spin-polarised, 5 steps): 21 min on 32 vCPUs (Intel Xeon).", "VASP, SCAN single point with band energies (12 atoms, 360 k-points, bands at 1,227 k-points, spin-polarised): 55 min on 16 vCPUs (AMD EPYC).", "Together these used 78 vCPU-hours."]}}